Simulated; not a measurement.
{"formula": "NaLiSnAs2", "space_group": "C2/m", "property": "band gap", "method": {"name": "HSE06, without phonons or spin–orbit coupling, but for the values that name the coupling", "program": "dft", "known_error": "In our tests on 27 semiconductors to which it gave under 1 eV, HSE06 missed the measured gap by 0.2 eV on average."}, "notes": ["The change that spin–orbit coupling makes to the gap is from HSE06 made self-consistent with it.", "In our tests on 16 gaps under 4 eV, HSE06 with the coupling was 0.2 eV narrower than measured on average, and it can be 1 eV narrower in an ionic crystal."], "structure": {"cell": {"a": 13.709, "b": 4.231, "c": 8.736, "beta": 102.91}, "sites": [["Na", "4i", 0.1366, 0, 0.1807], ["Li", "4i", 0.1878, 0, 0.5694], ["Sn", "4i", 0.4304, 0, 0.3032], ["As", "4i", 0.1535, 0, 0.8559], ["As", "4i", 0.3768, 0, 0.5818]], "relaxed_in": "r²SCAN+rVV10", "starting_structure": "a calculated one from the Alexandria database"}, "values": {"band_gap_eV": 0.53, "gap_type": "direct", "valence_top_at": "Γ", "conduction_bottom_at": "Γ", "least_direct_gap_eV": 0.53, "band_gap_with_spin_orbit_eV": 0.48, "least_direct_gap_with_spin_orbit_eV": 0.48}, "ground_state": {"method": "r²SCAN+rVV10", "program": "dft", "energy_above_hull_meV_per_atom": 41, "band_gap_eV": 0.23, "band_gap_with_spin_orbit_eV": 0.2, "magnetic_order": "none"}, "notes_on_the_results": {"notes": ["The coupling changes the ground state's gap by at most a third, and on average narrows its direct gaps by under a third of the least one, so the bands are taken not to be inverted by it."]}, "run_times": {"this_property": ["HSE06 single point with band energies, 6 runs (10 atoms): from 21 s (30 k-points, bands at 4 k-points) to 38 s (48 k-points, bands at 2 k-points) on 16 vCPUs (Intel Xeon), summing to 2.9 min.", "HSE06+SOC single point (10 atoms, 48 k-points): 98 s on 16 vCPUs (Intel Xeon).", "HSE06+SOC single point with band energies (10 atoms, 48 k-points, bands at 5 k-points): 3.3 min on 32 vCPUs (Intel Xeon).", "Together these used 3.0 vCPU-hours."]}}